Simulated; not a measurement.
{"formula": "FeSb(P2O7)2", "space_group": "Pna2_1", "property": "altermagnetism and spin splitting", "method": {"name": "r²SCAN+U (U = 2.5 eV on Fe)", "program": "dft", "known_error": "Its classing of a given order agreed with a second analysis for all 137 antiferromagnets in our tests, and r²SCAN overstated the largest splitting by 40% in the one metal that we set against photoemission (Yang et al., arXiv:2405.12575)."}, "notes": ["These values belong to the calculated collinear order, which may well not be the real one, and another order would have others.", "The remaining notes are on the crystal's structure and ground state.", "In our tests on oxides, the gap in r²SCAN with a U missed measured ones by 0.5 eV on average, and was about as often too wide as too narrow.", "r²SCAN+U can choose the wrong magnetic order, or give one to a crystal that really has none."], "caution": "Some of these results are doubtful; see the notes after them.", "structure": {"cell": {"a": 7.88, "b": 15.943, "c": 7.901}, "sites": [["Fe", "4a", 0.0109, 0.1263, -0.0012], ["Sb", "4a", 0.0211, 0.3771, 0.4961], ["P", "4a", 0.0929, 0.8148, 0.1103], ["P", "4a", 0.1003, 0.5682, 0.3751], ["P", "4a", 0.1069, 0.3253, 0.1081], ["P", "4a", 0.1223, 0.0728, 0.3975], ["O", "4a", 0.0125, 0.3163, 0.2815], ["O", "4a", 0.0245, 0.4265, 0.7239], ["O", "4a", 0.01, 0.4056, 0.0318], ["O", "4a", 0.024, 0.9983, 0.4555], ["O", "4a", 0.0612, 0.1545, 0.5008], ["O", "4a", 0.068, 0.249, 0.0048], ["O", "4a", 0.069, 0.7195, 0.1199], ["O", "4a", 0.103, 0.8549, 0.2793], ["O", "4a", 0.1201, 0.0965, 0.2139], ["O", "4a", 0.1389, 0.4746, 0.4049], ["O", "4a", 0.1917, 0.5644, 0.9593], ["O", "4a", 0.2107, 0.8511, 0.6235], ["O", "4a", 0.2388, 0.1163, 0.8621], ["O", "4a", 0.2481, 0.3302, 0.5058]], "relaxed_in": "r²SCAN+U (U = 2.5 eV on Fe)", "starting_structure": "a calculated one from the Materials Project"}, "values": {"is_altermagnet": true, "largest_spin_moment_within_a_sphere_μB": 4.1, "wave_type": "d", "mean_splitting_in_the_top_1_eV_of_filled_states_eV": 0.005, "mean_splitting_in_the_bottom_1_eV_of_empty_states_eV": 0.0, "largest_splitting_in_those_filled_states_eV": 0.042, "is_clearly_below_other_sorts_of_order": false, "best_other_order_less_best_altermagnet_meV_per_magnetic_atom": 0.2}, "ground_state": {"method": "r²SCAN+U", "program": "dft", "energy_above_hull_meV_per_atom": 6, "magnetic_order": "antiferromagnetic"}, "notes_on_the_results": {"notes": ["In the calculated order, spins are opposed in all of the Fe–Fe pairs at 5.58 Å and in all at 5.64 Å. The real crystal's pattern can be another.", "It is an altermagnet, of d-wave type. No translation or inversion takes one spin's atoms to the other's, but a twofold screw rotation does. So the two spins' bands are split, with a sign that changes across two surfaces through Γ. Of the orders that were searched, the best that isn't an altermagnet lies within 0.5 meV per Fe of it, which is too close to rank. That compares the best order of each sort on the structure and k-points of the search's rougher runs, and so leaves out what each gains by relaxing. An order that alternates from cell to cell is no altermagnet. For each of the 7 distinct ways to double the cell, the one that is most like this order was also run, with no atom moved from this order's own relaxed structure. The lowest of those, which alternates across the (100) planes, lies within 0.5 meV per Fe of it, which is too close to rank. The energy that is given for the best other order counts the lowest of the doubled cells too.", "The splittings leave out spin–orbit coupling, and are between each band and the same band of the other spin at its k-point. A mean splitting is over a mesh of 251 k-points that is skewed to keep off the planes where symmetry allows no splitting. The largest splitting found in the top 1 eV of the filled states is 0.042 eV, between −0.91 and −0.87 eV from the valence top, at a point near k = (0.02, 0.19, 0.38). Bands are paired in order of energy, which understates a splitting where they cross. Here k is in the reciprocal axes of the conventional cell."]}, "run_times": {"this_property": ["r²SCAN+U single point with band energies (80 atoms, 48 k-points, bands at 125 k-points, spin-polarised): 7.7 min on 16 vCPUs (Intel Xeon).", "r²SCAN+U single point, 8 runs (spin-polarised): from 49 s (80 atoms, 32 k-points) to 7.4 min (160 atoms, 16 k-points) on 16 vCPUs, summing to 35 min.", "Together these used 11 vCPU-hours."]}}